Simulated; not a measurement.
{"formula": "ScTi5In6", "space_group": "Immm", "property": "relaxed structure and formation energy", "method": {"name": "r²SCAN", "program": "dft", "known_error": "On alloys and other crystals with few anions or none in our tests, it missed measured formation enthalpies by 0.05 eV per atom and volumes by 1.5% on average. Its competing phases and elements may have used any of our builds. Put on one zero, their energies agreed within 0.13 meV per atom in nine of ten, but about one magnetic run in fifty ended in another state."}, "notes": ["A learned potential took the relaxation's first steps, and DFT finished it. No distortion of lower symmetry was looked for, except any that an order of spins or orbitals brings, so the crystal may be unstable against one.", "The hull is built from a list of measured and predicted phases of these elements, in the same method. Most of those were relaxed by a learned potential and then loosely by DFT, which in a few left the potential's cell as it was.", "In our tests the cohesive energies of 22 transition metals missed by 0.4 eV per atom on average, and a compound carries its elements' errors in proportion.", "The states at the Fermi level are averaged over about 0.1 eV.", "A label such as Ti1 counts that element's sites, in the structure's order.", "The formation energy is relative to hcp Sc (ferromagnetic in r²SCAN, unlike the real metal; the moments lower that metal by about 40 meV per Sc atom), ω-Ti (lower in r²SCAN than its usual form) and tetragonal In.", "Our list of phases has no other structure of this formula, so none was compared.", "r²SCAN can give a metal moments that are too large, or that the real one lacks, and can choose the wrong order."], "caution": "Some of these results are doubtful; see the notes after them.", "structure": {"cell": {"a": 4.262, "b": 8.687, "c": 12.806}, "sites": [["Sc", "2a", 0, 0, 0], ["Ti", "2d", 0.5, 0, 0.5], ["Ti", "4i", 0, 0, 0.3328], ["Ti", "4j", 0.5, 0, 0.1711], ["In", "4h", 0, 0.2454, 0.5], ["In", "8l", 0, 0.252, 0.1671]], "relaxed_in": "r²SCAN", "before_relaxation": {"source": "a calculated one from the Alexandria database", "space_group": "Immm", "cell": {"a": 4.282, "b": 8.626, "c": 12.824}, "sites": [["Sc", "2a", 0, 0, 0], ["Ti", "2d", 0.5, 0, 0.5], ["Ti", "4i", 0, 0, 0.3328], ["Ti", "4j", 0.5, 0, 0.1713], ["In", "4h", 0, 0.2449, 0.5], ["In", "8l", 0, 0.2524, 0.1677]]}}, "values": {"formation_energy_eV_per_atom": -0.316, "energy_above_hull_meV_per_atom": 0, "cohesive_energy_eV_per_atom": 3.8, "band_gap_eV": 0.0, "states_at_fermi_level_per_eV_per_atom": 0.41, "unenhanced_sommerfeld_coefficient_mJ_per_K2_per_mol_of_atoms": 0.96, "density_g_per_cm3": 6.82, "volume_Å3_per_atom": 19.76, "magnetic_order": "antiferromagnetic", "kind_of_order_is_decided_in_this_method": false, "net_moment_μB_per_formula_unit": 0.0, "dimensions_of_bonding": 3, "is_polar": false, "nearest_neighbours_Å": {"Ti–Ti": 2.97, "Ti–In": 2.99, "Sc–Ti": 3.06}, "neighbours": {"Sc": "4 Ti at 3.06 Å and 8 In (4 at 3.06 and 4 at 3.07 Å) [cuboctahedron]", "Ti1": "8 In (4 at 3.01 and 4 at 3.04 Å) and 4 Ti at 3.02 Å [cuboctahedron]", "Ti2": "4 Ti (2 at 2.97 and 2 at 3.02 Å) and 8 In (2 at 3.02, 4 at 3.03 and 2 at 3.05 Å) [cuboctahedron]", "Ti3": "2 Ti at 2.97 Å, 8 In (2 at 2.99, 4 at 3.06 and 2 at 3.11 Å) and 2 Sc at 3.06 Å [cuboctahedron]", "In1": "6 Ti (2 at 3.01, 2 at 3.02 and 2 at 3.11 Å), 4 In at 3.02 Å and 2 Sc at 3.07 Å [cuboctahedron]", "In2": "7 Ti at 2.99 to 3.06 Å, 4 In (2 at 3.01 and 2 at 3.02 Å) and 1 Sc at 3.06 Å [cuboctahedron]"}, "lowest_mixture_of_other_formulas": [{"formula": "TiIn", "space_group": "P4/mmm", "share_of_atoms": 0.833, "formation_energy_eV_per_atom": -0.263, "structure_is_from": "the Materials Project"}, {"formula": "ScIn", "space_group": "P4/mmm", "share_of_atoms": 0.167, "formation_energy_eV_per_atom": -0.556, "structure_is_from": "the Materials Project"}], "energy_above_that_mixture_meV_per_atom": -4}, "notes_on_the_results": {"notes": ["The magnetic order is undecided, since the lowest states are too close to rank with confidence."]}, "run_times": {"relaxation_and_ground_state": ["The learned potential PET-MAD, first guess at the structure, which DFT may not use (12 atoms): 12 s on 4 vCPUs (AMD EPYC).", "r²SCAN single point (12 atoms, 48 k-points, spin-polarised): 4.9 min on 4 vCPUs (AMD EPYC).", "r²SCAN single point (12 atoms, 189 k-points, spin-polarised, light settings): 21 s on 16 vCPUs (AMD EPYC).", "r²SCAN relaxation, 4 runs (spin-polarised): from 25 s (12 atoms, 144 k-points, 5 steps) to 2.4 min (24 atoms, 84 k-points, 5 steps) on 16 vCPUs (AMD EPYC), summing to 4.5 min.", "r²SCAN single point (12 atoms, 189 k-points, light settings): 15 s on 4 vCPUs (AMD EPYC).", "r²SCAN single point, 30 runs (spin-polarised): from 10 s (12 atoms, 189 k-points, light settings) to 94 s (24 atoms, 144 k-points, light settings) on 16 vCPUs (AMD EPYC), summing to 18 min.", "r²SCAN single point with band energies (24 atoms, 200 k-points, bands at 128 k-points, spin-polarised): 2.4 min on 16 vCPUs (AMD EPYC).", "Together these used 7.1 vCPU-hours."]}}